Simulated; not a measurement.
{"formula": "V3Ge", "space_group": "Pm-3n", "property": "phonon-limited electrical resistivity", "method": {"name": "An attempt at harmonic phonons and their coupling to the electrons by linear response in r²SCAN, without spin–orbit coupling, and then at the Boltzmann equation, whose result our own script scales to the converged plasma energy", "program": "dft", "known_error": "In our tests it gave 0.35 to 1.6 times the measured resistivities of 37 compounds, and typically 0.85 times."}, "notes": ["The DFT code relaxed the crystal again in r²SCAN, where its volume is the same. Linear response gave its harmonic phonons and their coupling to the electrons, on a mesh that stands for a supercell 14 Å wide. The electrons' smearing of 0.4 eV, with which the phonons were calculated, can hide a weak charge-density wave. For the sums over the Fermi surface, the phonons and their coupling were interpolated onto a much denser mesh."], "caution": "Some of these results are doubtful; see the notes after them.", "structure": {"cell": {"a": 4.736}, "sites": [["V", "6c", 0.25, 0, 0.5], ["Ge", "2a", 0, 0, 0]], "relaxed_in": "r²SCAN", "starting_structure": "a measured one from the Crystallography Open Database"}, "values": {"resistivity_300K_microohm_cm": null}, "ground_state": {"method": "r²SCAN", "program": "dft", "energy_above_hull_meV_per_atom": 0, "magnetic_order": "ferromagnetic", "kind_of_order_is_decided_in_this_method": false}, "notes_on_the_results": {"notes": ["No value is given. The ground state has moments, which a run in PBEsol didn't keep, and this calculation is of the crystal without them.", "Its Fermi surface has features that are too fine for the mesh. There were 3 runs, in which the phonons' mesh, the k-points and the Fermi surface's mesh stood for supercells of the following widths. At 14, 28 and 85 Å, the Fermi surface wasn't well resolved, and λ was 2.61. At 14, 28 and 114 Å, the same happened. At 14, 28 and 152 Å, the Fermi surface wasn't well resolved, and λ was 2.70. No larger mesh was tried, by our limits on a calculation's memory and time. The run's numbers follow all the same. They may be far off.", "By the Boltzmann equation, phonons give a perfect crystal 156 μΩ cm at 300 K.", "Carriers, in r²SCAN: a plasma energy of 3.53 eV, 2.42 states per eV per atom at the Fermi level, and a root mean square speed of 0.16 × 10⁶ m/s. The density of states is averaged over much less than 0.1 eV, and a mean over that range differs from it.", "Scattering: λ = 2.70, and λ_tr = 2.60 with each collision counted by how much it turns the current. Half of λ_tr comes from phonons under 23.7 meV. The lifetime, by Drude's formula, is 2.51 fs.", "In μΩ cm, the resistivity is 1207 λ_tr over the square of the plasma energy in eV, times 0.93 for how fully 300 K excites the phonons, and times 0.66 for the rest: the current favours the states that scatter least, and the bands change within kT of the Fermi level. With only the temperature and the phonons' excitation changed, as in Ziman's formula, it rises by 0.378% per K at 300 K, and falls to 19 μΩ cm at 77 K, where that formula errs high. Half of the resistivity at 77 K comes from phonons under 18.1 meV.", "The mean free path, weighted by the current, is 0.714 nm. That is so short that a real crystal's resistivity would begin to saturate, below this value. A square wire 8 nm wide along an edge of the cubic cell would have 165 μΩ cm, if its walls scatter every electron diffusely. Wires in other directions may differ: in our two tests on cubic metals, they gave up to 7% more in NiAl, and about twice as much in ReO₃.", "By Drude's formula, the resistivity is scaled from the plasma energy on the Fermi surface's mesh to the converged one. The mean free path isn't scaled, and its change with the mesh isn't given. With an eighth of the points on the mesh for the Fermi surface, the resistivity comes out within 1%, and the wire's differs by 1%. The density of states on the mesh for the Fermi surface is 17% above the converged one, so λ is probably about as much too high. The figure that is given for the states at the Fermi level is the converged one, and not the mesh's. These numbers are from the run at 14, 28 and 152 Å. The phonons were calculated directly at none of the wavevectors that would double the primitive cell, so an instability there could be missed.", "Its λ is over 1.3, and one so large is often overstated. In our test, three compounds with one got about two to four times the λ that measurements give. The resistivity rises with λ. The Fermi level lies on a narrow peak, where the density of states is 86% above its mean over about 0.2 eV either way. The smeared phonons don't feel that peak, and scattering would wash it out, so λ may be too high. Spin fluctuations are left out, and if they are strong here they would add to the resistivity.", "The remaining notes are on the crystal's structure and ground state.", "The magnetic order is undecided, since the lowest states are too close to rank with confidence. DFT often gives a metal weak moments that the real one lacks, so this one's may not be real."]}, "run_times": {"this_property": ["r²SCAN single point, 2 runs (8 atoms): 4 s (5×5×5 k-mesh) and 6 s (864 k-points) on 4 vCPUs (AMD EPYC).", "r²SCAN relaxation (8 atoms, 500 k-points, 2 steps): 10 s on 4 vCPUs (AMD EPYC).", "r²SCAN DFPT electron–phonon coupling with its ground state, Boltzmann resistivity and Eliashberg equations (8 atoms, 6×6×6 k-mesh, 3×3×3 q-mesh, 18×18×18 fine k- and q-mesh): 41 min on 16 vCPUs (AMD EPYC).", "r²SCAN DFPT electron–phonon coupling with its ground state, Boltzmann resistivity and Eliashberg equations, 2 runs (8 atoms, 6×6×6 k-mesh, 3×3×3 q-mesh): 35 min (24×24×24 fine k- and q-mesh) and 1.9 h (32×32×32 fine k- and q-mesh) on 60 vCPUs (Intel Xeon).", "Together these used 159 vCPU-hours."]}}